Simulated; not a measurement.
{"formula": "HfSnSi2O7", "space_group": "C2", "property": "point defect", "of": {"defect": "Sn vacancy"}, "method": {"name": "HSE06 supercell at one k-point, with the atoms held where r²SCAN left them after a search in PBEsol, and corrected for its size", "program": "VASP 6.6.1, with our DFT code for the band gap and the permittivities, and pydefect 0.10.1 for the correction", "known_error": "This sort of defect wasn't checked systematically, but donors' levels deeper than 0.1 eV were 0.3 eV from measured ones on average, and anion vacancies' 0.5 eV; it binds localised holes less deeply than our study in r²SCAN, by up to 2 eV in the widest gaps."}, "notes": ["Charges from +2 to −2 were calculated, in a supercell of 88 atoms whose images lie 10.6 Å apart. There, at one mean-value k-point, away from Γ, VASP relaxed 32 defect structures with PBEsol, and then, with r²SCAN, the best at each charge that the defect held. A relaxation stops, often at its first step in the second functional, once it is predicted to gain under 4 meV more in the first or 8 meV in the second, and that gain is counted. One that runs out of steps may have up to 50 meV left. The size correction (after Kumagai and Oba) uses a static permittivity of 11 to 68 by axis.", "At a charge of 0 or above, the vacancy's holes can bond the anions around it in many ways. So further starting structures brought those anions together, or moved one towards the empty site. The most promising new structures, if any, were also relaxed in r²SCAN, and count where it finds them clearly lower. A still lower one isn't ruled out.", "The remaining notes are on the crystal's structure and ground state.", "The gap in r²SCAN is typically 20 to 30% too narrow, by our tests."], "caution": "Some of these results are doubtful; see the notes after them.", "values": {"host_band_gap_eV": 4.16, "stable_charges": null, "transition_levels": [{"charges": "+2/-2", "above_valence_band_eV": null, "below_conduction_band_eV": null}]}, "structure": {"cell": {"a": 7.013, "b": 8.667, "c": 4.661, "beta": 100.49}, "sites": [["Hf", "2a", 0, 0, 0], ["Sn", "2a", 0, 0.3931, 0], ["Si", "4c", 0.2111, 0.6812, 0.428], ["O", "2b", 0, 0.6268, 0.5], ["O", "4c", 0.1373, 0.1926, 0.2632], ["O", "4c", 0.1808, 0.8404, 0.2381], ["O", "4c", 0.2081, 0.0447, 0.7575]], "relaxed_in": "r²SCAN", "starting_structure": "a calculated one from the Open Quantum Materials Database"}, "ground_state": {"method": "r²SCAN", "program": "our DFT code", "energy_above_hull_meV_per_atom": 97, "magnetic_order": "none"}, "notes_on_the_results": {"notes": ["VASP then ran HSE06 on five of the defect's structures and on the perfect cell, with the atoms held. Those are the states that were stable in r²SCAN or might become so, and the hybrid hasn't tested any other charge. The valence-band top is the perfect cell's highest level, moved by r²SCAN's step from its k-point to the true top, and the gap of 4.2 eV is HSE06's by our DFT code. These values leave out spin–orbit coupling, which narrows the ground state's gap by 0.04 eV.", "As the Fermi level rises through the gap, the defect's charge seems to go from +2 to −2. (+2/−2) isn't settled: at a charge of +1, its electron might trap itself in so polar a crystal, and no distortion that would trap it was calculated. Whatever that state's energy, the charges +2 and 0 cross 1.20 eV above the valence-band top and 2.96 eV below the conduction-band bottom. The charge of −2 may not be stable at all, since the state at a charge of +1 may lie lower.", "Counting from the valence-band top, the study from r²SCAN's energies, in the same gap, has (+2/−1) unsettled at 1.16 eV; (−1/−2) at 1.44 eV. That study's energy at a charge of −1 isn't plain r²SCAN's, whose self-interaction tends to spread a carrier. The trapped hole's energy is taken from its orbital, as calculated in the same structure without that carrier.", "At a charge of −2, its 6 nearest O (at first 2.24 to 2.71 Å away) move by up to 0.2 Å outwards and 0.1 Å inwards. At a charge of +2, its 6 nearest O (at first 2.24 to 2.71 Å away) move by up to 0.3 Å outwards and 0.1 Å inwards.", "With self-interaction taken out, the study in r²SCAN traps a hole 1.44 eV from the valence-band top, at a charge of −1. Methods can differ by half an eV or more on such a carrier, even on one structure.", "These further numbers aren't settled. By HSE06's own states, at +2, 0, −1 and −2, (+2/−2) lies 1.19 eV above the valence-band top.", "The study in r²SCAN has these doubts, which the hybrid hasn't tested. With the Fermi level at the valence-band top, Hf on Sn's site and a distant vacancy of Hf together cost 1.2 eV less, so there this vacancy may turn into such a pair.", "HSE06 often makes so wide a gap too narrow, by a few tenths of an eV or, in the widest, by over 2 eV, so levels may lie further from one edge or both than is given, and one just inside the true gap may be missed."]}, "run_times": {"this_property": ["Our DFT code, r²SCAN single point (11 atoms, 75 k-points): 14 s on 4 vCPUs (Intel Xeon).", "Our DFT code, HSE06 single point (11 atoms, 36 k-points): 23 s on 16 vCPUs (AMD EPYC).", "Our DFT code, r²SCAN single point with band energies (11 atoms, 196 k-points, bands at 4 k-points): 20 s on 4 vCPUs (Intel Xeon).", "Our DFT code, r²SCAN DFPT Γ-point phonons, permittivity and Born charges with their ground state (11 atoms, 75 k-points, further k-points of its own for the field's response): 23 s on 16 vCPUs (AMD EPYC).", "pydefect, finite-size charge corrections, 36 runs: 2 to 4 s each on 4 vCPUs, summing to 93 s.", "Its runs, timed or not, include those on the perfect crystal, and the semilocal search for the defect's structures."]}}